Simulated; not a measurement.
{"formula": "PrNdO2Br2", "space_group": "P4mm", "property": "relaxed structure and formation energy", "method": {"name": "r²SCAN+rVV10", "program": "our DFT code"}, "notes": ["The hull is built from a list of measured and predicted phases of these elements, in the same method. Most of those were relaxed by a learned potential and then loosely by DFT, which in a few left the potential's cell as it was.", "A label such as Br1 counts that element's sites, in the structure's order.", "Our list of phases has no other structure of this formula, so none was compared.", "Pr and Nd are calculated as trivalent, with their 4f electrons held in the core, so those moments and levels are left out. Their PAW files are pslibrary's, regenerated with an added f projector that was set by agreement with VASP.", "Holding 4f in the core leaves false steps in formation energy from one lanthanide to the next. In our tests against measurement, and relative to La₂O₃, the sesquioxides in plain r²SCAN are bound too weakly by 0.4 eV for each Pr, 0.25 for Nd and 0.1 for Sm, and too strongly by up to 0.1 for Tb to Er and 0.2 for Tm. Gd's and Lu's, with 4f in the valence, are 0.15 and 0.2 too weak on that scale. The steps are smaller in alloys. The energy above the hull mostly cancels these steps. A frozen 4f shell overstates the lanthanides' contraction. In our r²SCAN tests against measured cells, insulators' volumes were typically 2% too large with Pr or Nd and 1 to 2% too small with Dy to Tm, against 0.5% too large with Y, La or Lu. Pr's filled 4f level can really lie above the anions' bands, and narrow the gap greatly. Pr₂O₃'s measured optical gap is 3.9 eV (quoted by Boust et al., arXiv:2110.00400), while in our test HSE06 gave 5.3 with Pr's 4f shell frozen.", "The gap in r²SCAN+rVV10 is usually too narrow, unless a real 4f level lies inside it."], "values": {"formation_energy_eV_per_atom": -3.198, "energy_above_hull_meV_per_atom": 1, "band_gap_eV": 4.83, "gap_is_direct": true, "least_direct_gap_eV": 4.83, "density_g_per_cm3": 6.43, "volume_Å3_per_atom": 20.53, "magnetic_order_without_4f_moments": "none", "dimensions_of_bonding": 3, "is_polar": true, "nearest_neighbours_Å": {"Nd–O": 2.35, "Pr–O": 2.37, "Nd–Br": 3.25, "Pr–Br": 3.25}, "neighbours": {"Pr": "4 O at 2.37 Å and 5 Br (4 at 3.25 and 1 at 3.52 Å) [1 more Br at 3.87 Å]", "Nd": "4 O at 2.35 Å and 5 Br (4 at 3.25 and 1 at 3.54 Å) [1 more Br at 3.86 Å]", "O": "2 Nd at 2.35 Å and 2 Pr at 2.37 Å", "Br1": "4 Nd at 3.25 Å and 1 Pr at 3.52 Å", "Br2": "4 Pr at 3.25 Å and 1 Nd at 3.54 Å"}, "shortest_distances_of_other_pairs_Å": {"Pr–Nd": 3.73}, "lowest_mixture_of_other_formulas": [{"formula": "NdOBr", "space_group": "P4/nmm", "share_of_atoms": 0.5, "formation_energy_eV_per_atom": -3.212, "structure_is_from": "the Materials Project"}, {"formula": "PrOBr", "space_group": "P4/nmm", "share_of_atoms": 0.5, "formation_energy_eV_per_atom": -3.186, "structure_is_from": "the Materials Project"}], "energy_above_that_mixture_meV_per_atom": 1}, "structure": {"cell": {"a": 4.081, "c": 7.396}, "sites": [["Pr", "1a", 0, 0, 0], ["Nd", "1b", 0.5, 0.5, 0.3199], ["O", "2c", 0.5, 0, 0.1627], ["Br", "1a", 0, 0, 0.5234], ["Br", "1b", 0.5, 0.5, 0.7982]], "relaxed_in": "r²SCAN+rVV10", "before_relaxation": {"source": "a calculated one from the Open Quantum Materials Database", "space_group": "P4mm", "cell": {"a": 3.992, "c": 8.154}, "sites": [["Pr", "1a", 0, 0, 0], ["Nd", "1b", 0.5, 0.5, 0.2996], ["O", "2c", 0.5, 0, 0.1518], ["Br", "1a", 0, 0, 0.496], ["Br", "1b", 0.5, 0.5, 0.8026]]}}, "notes_on_the_results": {"notes": ["DFT reaches this structure both by itself and after a learned potential has taken the relaxation's first steps. No distortion of lower symmetry was looked for, except any that an order of spins or orbitals brings, so the crystal may be unstable against one.", "Through its 4 O and 5 Br, Pr shares faces with 4 Pr, edges with 8 Nd, and corners with 4 Pr. Through its 4 O and 5 Br, Nd shares faces with 4 Nd, edges with 8 Pr, and corners with 4 Nd.", "The crystal's strongest bonds, judged by their lengths, formed layers before its relaxation, and now form a three-dimensional network. A bond that joins them, Pr–Br, has shortened from 4.11 to 3.52 Å.", "The formation energy is relative to double hcp Pr, double hcp Nd, O₂ molecules and solid Br₂.", "No moments survive from a start with parallel spins.", "The band gap is direct, at Γ."], "on_the_method": {"known_error": "On compounds with a large volume per atom in our tests, it missed measured formation enthalpies by 0.06 eV per atom and volumes by 1.7% on average. Its competing phases and elements may have used any of our builds. Put on one zero, their energies agreed within 0.13 meV per atom in nine of ten, but about one magnetic run in fifty ended in another state."}}, "run_times": {"relaxation_and_ground_state": ["The learned potential PET-OMat, first guess at the structure, which DFT may not use (6 atoms): 13 s on 4 vCPUs (AMD EPYC).", "Our DFT code, r²SCAN+rVV10 single point, 3 runs (6 atoms): from 9 s to 13 s (both of those: 64 k-points, spin-polarised) on 4 vCPUs (Intel Xeon), summing to 32 s.", "Our DFT code, r²SCAN+rVV10 relaxation, 4 runs (6 atoms): from 7 s (64 k-points, 2 steps) to 20 s (75 k-points, 7 steps) on 4 vCPUs (Intel Xeon), summing to 53 s.", "Our DFT code, r²SCAN+rVV10 single point with band energies, 2 runs (6 atoms, 64 k-points): 6 s (bands at 3 k-points) and 9 s (bands at 66 k-points) on 4 vCPUs (Intel Xeon).", "Together these used 7.5 vCPU-minutes."]}}